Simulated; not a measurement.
{"what": "The passage of one Y atom through monolayer 1H-WS₂ with two neighbouring S vacancies in the upper face.", "series": ["Metals through monolayer 1H-WS₂ with two neighbouring S vacancies in the upper face (the metal changes)", "Y through openings in monolayer 1H-WS₂ (the opening changes)"], "method": "Plane-wave PAW DFT in our DFT code, with a smooth cutoff about 330 eV, Gaussian smearing of 0.01 eV, a dipole correction and a search for lower electronic states at each minimum and top. Structures, and every value that names no other method, are from r²SCAN+rVV10 on Γ alone, at its own lattice constant. The values of HSE06+rVV10, rev-vdW-DF2, RPBE are single points at those structures, and not their own minima or saddles. HSE06's rVV10 has our DFT code's own fitted damping. RPBE has no dispersion. Each value under energies includes the change that r²SCAN+rVV10 gave on a Γ-centred 3×3 k-mesh. The periodic cell is neutral, with one guest, and the sheet free-standing, with no substrate, metal film or field. Energies are static, with no zero-point or thermal terms, and with collinear spin and no spin–orbit coupling.", "search": "The learned potential PET-MAD-S 1.6 proposed the structures: it dropped the atom on up to ten spots of each face (or of one, where they're alike) and put it at 16 random places in the sheet, all within 2.3 Å of the defect's middle, and relaxed 14 ways through, of which 2 had their minima relaxed in DFT. The minima and tops given here were then relaxed in r²SCAN+rVV10, with every atom free and the cell fixed, the tops by a climbing elastic band. The atom was also dropped into the widest channel in r²SCAN+rVV10 itself. The path is the lowest over all those hops, which may be joined through copies by symmetry. Hops that looked far lower than the highest weren't climbed. No path was tried on which the atom stays behind in place of one of the sheet's, so a lower route may exist.", "lab_check": "The barriers are unchecked, as we found no measured one for a metal's passage through a known opening. Against related measurements, mostly on supported sheets or bulk crystals, r²SCAN+rVV10 missed two of our marks. Taking a top under the free atom's energy plus 0.3 eV as passable, it gave 4 of 5 reported outcomes (3 of them inferred with DFT's help), but not the only one that was blocked, Au at bilayer silica. For K on graphene it gave a binding 46% (0.46 eV) stronger, and a height just over 7% lower, than those on graphite, against marks of 25% and 7%. It met our marks on 6 bond lengths in graphene's holes (1.2% off on average; 4 are EXAFS fits of N-doped carbon powders) and on adatoms' sites and magnetism (5 of 6 right, but not Co's site).", "known_errors": "The search can miss a lower path or minimum. A second one, with other random starts and twice the effort, moved 5 of 58 random cases' barriers by over 0.1 eV: one down by 0.4 eV (53%), and four up by 8 to 14%. Another learned potential led DFT to a barrier over 0.1 eV lower in 2 of 27 (by 4 to 5%), and to such a deeper minimum in 1 of 28 (by 7% of its binding). Cells about twice as large moved 10 barriers by 0.05 eV on average (1.5% of their mean, but 45% of the smallest), and their binding energies by up to 7%, though the cases that depend most on the k-mesh weren't among them. In 4 cases VASP, on the same structures, differed by up to 0.02 eV in the barrier (at most 8%) and up to 0.13 eV in the binding energy (29% of that one).", "definitions": "A minimum counts if the guest has pulled none of the sheet's atoms from its place and lies within 3.1 Å of the defect's axis, or else only where no other was found. A landing is the lowest such one that an atom dropped from that side relaxed into, which can lie within the sheet, or at which the proposed paths stopped at over 2.1 Å from the middle on that side, if the way from there has the same top. A barrier is the path's top over that landing, so it leaves out the energy to get away again afterwards. The binding energy is the free atom's and the empty sheet's, less that of the deepest minimum that counts, which needn't lie on the path. A height is over the sheet's middle plane, as that lies about the atom. The solid metal is hcp Y.", "empty_sheet": {"cell": "W27S52", "unstrained_lattice_constant_A": 3.17, "faces_are_alike": false, "widest_straight_channel_radius_to_the_nuclei_A": 1.66, "cell_moment_muB": {"r²SCAN+rVV10": 0.0, "HSE06+rVV10": 0.0, "rev-vdW-DF2": 0.0, "RPBE": 0.0}, "highest_filled_and_lowest_empty_level_from_the_upper_vacuum_eV": {"r²SCAN+rVV10": [-5.89, -4.6], "HSE06+rVV10": [-6.15, -4.44]}, "about": "This is the lowest form that was found from starts near the plain cut. One whose atoms have hopped to other sites could be lower.", "largest_move_as_the_opening_relaxed_A": 0.27}, "free_atom_moment_muB": {"r²SCAN+rVV10": 1.0, "HSE06+rVV10": 1.0, "rev-vdW-DF2": 1.0, "RPBE": 1.0}, "energies": {"barrier_from_above_eV": {"r²SCAN+rVV10": 5.94, "HSE06+rVV10": 5.96, "rev-vdW-DF2": 5.69, "RPBE": 6.0}, "barrier_from_below_eV": {"r²SCAN+rVV10": 3.45, "HSE06+rVV10": 3.34, "rev-vdW-DF2": 3.34, "RPBE": 3.67}, "binding_energy_eV": {"r²SCAN+rVV10": 5.6, "HSE06+rVV10": 5.78, "rev-vdW-DF2": 5.31, "RPBE": 4.53}, "top_over_the_free_atom_eV": {"r²SCAN+rVV10": 0.34, "HSE06+rVV10": 0.18, "rev-vdW-DF2": 0.38, "RPBE": 1.46}, "deepest_minimum_over_the_solid_metal_eV": {"r²SCAN+rVV10": -1.26}, "top_over_the_solid_metal_eV": {"r²SCAN+rVV10": 4.68}, "deepest_minimum_over_an_adatom_on_the_perfect_sheet_eV": {"r²SCAN+rVV10": -3.62, "HSE06+rVV10": -3.94, "rev-vdW-DF2": -3.38, "RPBE": -3.3}, "top_over_an_adatom_on_the_perfect_sheet_eV": {"r²SCAN+rVV10": 2.32, "HSE06+rVV10": 2.02, "rev-vdW-DF2": 2.31, "RPBE": 2.7}}, "agreement": {"barrier_from_above": "The 4 functionals span 0.31 eV (5% of r²SCAN+rVV10's value), and agree on the sign.", "binding_energy": "The 4 functionals span 1.25 eV (22% of r²SCAN+rVV10's value), and agree on the sign.", "top_over_the_free_atom": "The 4 functionals span 1.28 eV (376% of r²SCAN+rVV10's value), and agree on the sign."}, "rates": {"about": "log₁₀ of the passages a second of an atom at the upper landing, by Arrhenius's law with an assumed, and not calculated, attempt frequency of 10¹³ per second. It leaves out getting away on the far side, and the atom's leaving by easier ways.", "at_100_C": {"r²SCAN+rVV10": -67.2, "HSE06+rVV10": -67.5, "rev-vdW-DF2": -63.8, "RPBE": -68.0, "spread_in_decades": 4.2}, "at_400_C": {"r²SCAN+rVV10": -31.5, "HSE06+rVV10": -31.6, "rev-vdW-DF2": -29.6, "RPBE": -31.9, "spread_in_decades": 2.3}}, "landing_from_above": {"height_A": 2.32, "nearest_neighbours_A": {"W": [2.89, 2.93, 3.06], "S": [2.93, 2.97, 3.03, 3.14, 3.15]}, "guest_hirshfeld_moment_muB": 0.26, "guest_bader_charge_e": 1.58, "largest_move_of_a_sheet_atom_A": 0.15, "cell_moment_muB": {"r²SCAN+rVV10": 1.0, "HSE06+rVV10": 1.0, "rev-vdW-DF2": 1.0, "RPBE": 1.0}, "highest_filled_and_lowest_empty_level_from_the_upper_vacuum_eV": {"r²SCAN+rVV10": [-4.84, -4.19], "HSE06+rVV10": [-5.09, -4.04]}}, "landing_from_below": {"height_A": -3.18, "nearest_neighbours_A": {"S": [2.51, 2.54, 2.55], "W": [3.5, 3.56, 3.66]}, "guest_hirshfeld_moment_muB": 0.69, "guest_bader_charge_e": 1.47, "largest_move_of_a_sheet_atom_A": 0.24, "cell_moment_muB": {"r²SCAN+rVV10": 1.0, "HSE06+rVV10": 1.0, "rev-vdW-DF2": 1.0, "RPBE": 1.0}, "highest_filled_and_lowest_empty_level_from_the_upper_vacuum_eV": {"r²SCAN+rVV10": [-4.59, -4.42], "HSE06+rVV10": [-4.62, -4.27]}}, "top_of_the_path": {"height_A": -0.14, "nearest_neighbours_A": {"S": [2.56, 2.62, 2.62, 2.65], "W": [2.62, 2.78, 2.99, 3.0, 3.49, 3.61]}, "guest_hirshfeld_moment_muB": 0.08, "guest_bader_charge_e": 1.54, "sheet_bonds_opened": ["S–W from 2.37 to 4.88 Å", "S–W from 2.38 to 3.98 Å"], "sheet_bonds_made": ["S–W from 3.99 to 2.69 Å"], "largest_move_of_a_sheet_atom_A": 2.15, "cell_moment_muB": {"r²SCAN+rVV10": 1.0, "HSE06+rVV10": 1.0, "rev-vdW-DF2": 1.0, "RPBE": 1.0}, "highest_filled_and_lowest_empty_level_from_the_upper_vacuum_eV": {"r²SCAN+rVV10": [-5.3, -4.84], "HSE06+rVV10": [-5.54, -4.68]}, "energy_of_bending_the_sheet_alone_eV": 7.53}, "path": {"about": "From above to below, in r²SCAN+rVV10, without the finer mesh. Energies count from the landing from above, and the images' include the smearing's entropy.", "steps": [{"minimum_eV": 0.0, "height_A": 2.32, "nearest_neighbours_A": {"W": [2.89, 2.93, 3.06], "S": [2.93, 2.97, 3.03, 3.14, 3.15]}}, {"hop": "climbed", "top_eV": 5.91, "images_height_A": [2.32, 1.56, 1.03, -0.14, -0.77, -2.31, -3.26, -3.33, -3.36], "images_eV": [0.0, 3.48, 5.82, 5.91, 4.14, 4.32, 3.03, 2.74, 2.62], "images_cell_moment_muB": [1.0, 1.0, 1.0, 1.0, 1.0, 1.0, 1.0, 1.0, 1.0], "its_dips_relaxed": [{"minimum_eV": 4.13, "height_A": -1.14, "nearest_neighbours_A": {"S": [2.49, 2.5, 2.56, 2.84], "W": [2.84, 3.26, 3.29, 3.35, 3.37, 3.39, 3.43]}}]}, {"minimum_eV": 2.62, "height_A": -3.36, "nearest_neighbours_A": {"S": [2.57, 2.57, 2.67], "W": [3.32]}}, {"hop": "not climbed, as it looked far lower than the highest"}, {"minimum_eV": 2.55, "height_A": -3.0, "nearest_neighbours_A": {"S": [2.46, 2.46, 2.48], "W": [3.37, 3.37, 3.44]}}, {"hop": "not climbed, as it looked far lower than the highest"}, {"minimum_eV": 2.5, "height_A": -3.18, "nearest_neighbours_A": {"S": [2.51, 2.54, 2.55], "W": [3.5, 3.56, 3.66]}}], "crosses_this_far_from_the_axis_A": 1.1, "higher_paths_tops_eV": [6.08]}, "structures": {"about": "Cartesian positions in Å, from r²SCAN+rVV10, of the guest and of 24 of the sheet's atoms about its way.", "cell": [[14.265, 8.236, 0.0], [-14.265, 8.236, 0.0], [0.0, 0.0, 17.0]], "empty": ["W 2.26 -0.50 -0.12", "S 3.82 -1.36 1.51", "S 3.96 -1.36 -1.60", "S -3.84 1.38 1.53", "S -3.96 1.39 -1.59", "W -0.72 -0.42 -0.20", "S 0.77 -1.39 -1.75", "W -2.30 2.25 -0.09", "S -0.82 1.36 -1.75", "S -2.33 4.03 1.52", "S -2.40 4.11 -1.60", "W 0.70 2.21 -0.12", "S 2.15 1.24 1.50", "S 2.37 1.37 -1.62", "W -0.79 5.00 -0.03", "S 0.73 3.99 1.51", "S 0.80 4.10 -1.60", "W -2.32 -3.15 -0.02", "S -0.73 -4.01 1.53", "S -0.77 -4.12 -1.59", "W 0.80 -3.12 -0.10", "W -3.89 -0.43 -0.02", "S -2.17 -1.25 1.49", "S -2.35 -1.36 -1.65"], "landing_from_above": ["Y -0.74 1.50 2.12", "W 2.29 -0.48 -0.15", "S 3.82 -1.36 1.50", "S 3.98 -1.37 -1.60", "S -3.83 1.37 1.52", "S -4.03 1.34 -1.63", "W -0.74 -0.44 -0.24", "S 0.81 -1.39 -1.79", "W -2.38 2.26 -0.19", "S -0.80 1.37 -1.79", "S -2.32 4.01 1.51", "S -2.39 4.18 -1.64", "W 0.80 2.20 -0.23", "S 2.15 1.24 1.51", "S 2.46 1.34 -1.68", "W -0.80 5.01 -0.06", "S 0.72 3.96 1.49", "S 0.80 4.16 -1.64", "W -2.33 -3.14 0.00", "S -0.72 -4.00 1.54", "S -0.78 -4.12 -1.58", "W 0.79 -3.10 -0.10", "W -3.91 -0.45 -0.03", "S -2.17 -1.23 1.51", "S -2.40 -1.38 -1.66"], "landing_from_below": ["Y 0.82 0.52 -3.34", "W 2.32 -0.38 -0.24", "S 3.79 -1.32 1.45", "S 4.00 -1.37 -1.64", "S -3.86 1.36 1.55", "S -4.02 1.39 -1.58", "W -0.81 -0.46 -0.21", "S 0.77 -1.46 -1.76", "W -2.37 2.22 -0.10", "S -0.91 1.40 -1.76", "S -2.33 4.00 1.52", "S -2.42 4.12 -1.59", "W 0.84 2.15 -0.25", "S 2.23 1.28 1.47", "S 2.56 1.46 -1.72", "W -0.80 4.98 -0.04", "S 0.75 3.91 1.43", "S 0.81 4.13 -1.64", "W -2.34 -3.16 -0.02", "S -0.75 -4.01 1.55", "S -0.80 -4.16 -1.58", "W 0.74 -3.14 -0.10", "W -3.92 -0.44 -0.02", "S -2.18 -1.26 1.50", "S -2.40 -1.38 -1.67"], "top_of_the_path": ["Y -1.08 0.12 -0.09", "W 2.37 -0.43 0.08", "S 3.89 -1.39 1.63", "S 3.92 -1.36 -1.51", "S -3.76 1.45 1.38", "S -4.03 1.38 -1.69", "W 0.26 -1.70 1.24", "S 0.70 -1.45 -1.21", "W -2.40 2.55 -0.35", "S -0.80 1.80 -2.01", "S -2.34 4.15 1.40", "S -2.46 4.37 -1.79", "W 0.72 2.50 -0.25", "S 2.13 1.46 1.50", "S 2.35 1.39 -1.59", "W -0.82 5.12 -0.16", "S 0.68 4.15 1.44", "S 0.85 4.31 -1.73", "W -2.37 -3.25 0.03", "S -0.77 -4.16 1.62", "S -0.89 -4.21 -1.63", "W 0.85 -3.58 -0.15", "W -4.02 -0.45 -0.06", "S -2.27 -1.44 1.68", "S -2.50 -1.46 -1.62"]}, "run_times": ["relaxation with r²SCAN+rVV10 in our DFT code (3 atoms): 5 s on 8 vCPUs (AMD EPYC).", "starting structures, relaxed by the learned potential PET-MAD-S 1.6 (79 atoms): 59 s on 4 vCPUs (AMD EPYC).", "r²SCAN+rVV10 relaxations in our DFT code, with searches for lower electronic states, 30 runs (79 to 80 atoms): 67 to 1,151 s each on 16 vCPUs (AMD EPYC, Intel Xeon).", "a search for resting places and paths, by the learned potential PET-MAD-S 1.6 (80 atoms): 1,862 s on 8 vCPUs (Intel Xeon).", "r²SCAN+rVV10 climbing elastic band in our DFT code, with a search for lower electronic states at its top, 3 runs (80 atoms): 851 to 3,215 s each on 16 vCPUs (AMD EPYC).", "single points in our DFT code, with searches for lower electronic states, by r²SCAN+rVV10, rev-vdW-DF2, RPBE, 5 runs (1 to 80 atoms): 49 to 575 s each on 16 vCPUs (AMD EPYC).", "HSE06+rVV10 single point in our DFT code, started from r²SCAN+rVV10's, with searches for lower electronic states, 3 runs (80 atoms): 29 to 50 s each on one H100.", "single points in our DFT code, with searches for lower electronic states, by r²SCAN+rVV10 (79 atoms): 332 s on 16 vCPUs (AMD EPYC).", "HSE06+rVV10 single point in our DFT code, started from r²SCAN+rVV10's, with searches for lower electronic states, 2 runs (1 to 79 atoms): 14 to 23 s each on one H200.", "r²SCAN+rVV10 relaxation of the solid metal in our DFT code (2 atoms): 35 s on 8 vCPUs (AMD EPYC)."]}